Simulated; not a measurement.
{"series": "on TiN(111), with a full layer of NH in the places of the next N: M(NMe₂)₄ binds at N–H and loses NMe₂ as HNMe₂", "what_changes": "the central atom M", "about": "These values are gathered from the members' own records, and the series may have further members that aren't given here. A pair of members is compared in the methods that have both. The methods disagree on it if two put it in opposite orders, each by more than any stated margin, and it's otherwise too close to tell if one is within that margin. Signs are counted likewise. A percentage is null where the mean size is within the margin. Agreement between methods doesn't show that they're right.", "quantities": [{"quantity": "the barrier from the lowest earlier minimum on the surface to the saddle, in eV", "methods_and_checks": ["Plane-wave PAW DFT on slabs in the DFT code, with no zero-point terms. A learned potential proposed the structures, r²SCAN+rVV10 converged them, and any other method is a single point on those. This sort of step missed our check against measurements. Against 4 measured apparent activation energies, of silanes with silica's OH and of water with Al–CH₃, with zero-point terms added, r²SCAN+rVV10 was off by 0.27 eV on average (31% of their mean size), and too low in 2. On the same structures the error was 0.26 eV (30%) in HSE06-D3(BJ), 0.28 eV (33%) in rev-vdW-DF2, 0.48 eV (56%) in RPBE. Of 5 differences over 0.3 eV between those cases, r²SCAN+rVV10 had the right sign in 3, and was off by 0.45 eV (55%) on average. One reference was measured in supercritical CO₂, and one is our slope through two measured rates. No barrier of a metal precursor, or on a nitride, was checked. As a rough test of energies, one molecule's ligand exchanges in r²SCAN+rVV10 released this share of a whole cycle's measured heat, which includes the film's condensation: 72% for Al₂O₃. RPBE has no dispersion term, so can put a state that dispersion binds, as it does a large adsorbed molecule, far too high. The methods' agreement is therefore also counted without it."], "members": [{"member": "Hf", "note": "Its own record lists a doubt.", "r²SCAN+rVV10": 0.69, "rev-vdW-DF2": 0.79, "RPBE": 1.86}, {"member": "Sn", "note": "Only a part of the step has a saddle."}, {"member": "Zr", "note": "Its own record lists a doubt.", "r²SCAN+rVV10": 0.45, "rev-vdW-DF2": 0.57, "RPBE": 1.94}], "agreement": {"margin": 0.03, "all methods but RPBE": {"on_each_member's_sign": {"agree": 2, "disagree": 0}, "on_each_pair's_order": {"agree": 1, "disagree": 0}}, "all methods": {"on_each_member's_sign": {"agree": 2, "disagree": 0}, "on_each_pair's_order": {"agree": 0, "disagree": 1}}, "rev-vdW-DF2 against r²SCAN+rVV10": {"on_each_member's_sign": {"agree": 2, "disagree": 0}, "on_each_pair's_order": {"agree": 1, "disagree": 0}, "mean_difference": 0.11, "mean_absolute_difference_as_percent_of_the_mean_size": 19.3, "mean_absolute_difference_in_changes_between_members_as_percent_of_their_mean_size": 8.3}, "RPBE against r²SCAN+rVV10": {"on_each_member's_sign": {"agree": 2, "disagree": 0}, "on_each_pair's_order": {"agree": 0, "disagree": 1}, "mean_difference": 1.33, "mean_absolute_difference_as_percent_of_the_mean_size": 233.3, "mean_absolute_difference_in_changes_between_members_as_percent_of_their_mean_size": 133.3}}}, {"quantity": "the largest rise on the whole way from the reactants to the products, any desorption included, in eV", "methods_and_checks": ["Plane-wave PAW DFT on slabs in the DFT code, with no zero-point terms. A learned potential proposed the structures, r²SCAN+rVV10 converged them, and any other method is a single point on those. This sort of step missed our check against measurements. Against 4 measured apparent activation energies, of silanes with silica's OH and of water with Al–CH₃, with zero-point terms added, r²SCAN+rVV10 was off by 0.27 eV on average (31% of their mean size), and too low in 2. On the same structures the error was 0.26 eV (30%) in HSE06-D3(BJ), 0.28 eV (33%) in rev-vdW-DF2, 0.48 eV (56%) in RPBE. Of 5 differences over 0.3 eV between those cases, r²SCAN+rVV10 had the right sign in 3, and was off by 0.45 eV (55%) on average. One reference was measured in supercritical CO₂, and one is our slope through two measured rates. No barrier of a metal precursor, or on a nitride, was checked. As a rough test of energies, one molecule's ligand exchanges in r²SCAN+rVV10 released this share of a whole cycle's measured heat, which includes the film's condensation: 72% for Al₂O₃. RPBE has no dispersion term, so can put a state that dispersion binds, as it does a large adsorbed molecule, far too high. The methods' agreement is therefore also counted without it."], "members": [{"member": "Hf", "note": "Its own record lists a doubt.", "r²SCAN+rVV10": 0.69, "rev-vdW-DF2": 0.79, "RPBE": 2.65}, {"member": "Sn", "note": "Its own record lists a doubt.", "r²SCAN+rVV10": 0.87, "rev-vdW-DF2": 0.77, "RPBE": 1.74}, {"member": "Zr", "note": "Its own record lists a doubt.", "r²SCAN+rVV10": 0.45, "rev-vdW-DF2": 0.57, "RPBE": 2.74}], "agreement": {"margin": 0.03, "all methods but RPBE": {"on_each_member's_sign": {"agree": 3, "disagree": 0}, "on_each_pair's_order": {"agree": 2, "disagree": 0, "too_close_to_tell": 1}}, "all methods": {"on_each_member's_sign": {"agree": 3, "disagree": 0}, "on_each_pair's_order": {"agree": 0, "disagree": 3}}, "rev-vdW-DF2 against r²SCAN+rVV10": {"on_each_member's_sign": {"agree": 3, "disagree": 0}, "on_each_pair's_order": {"agree": 2, "disagree": 0, "too_close_to_tell": 1}, "mean_difference": 0.04, "mean_absolute_difference_as_percent_of_the_mean_size": 15.9, "mean_absolute_difference_in_changes_between_members_as_percent_of_their_mean_size": 52.4}, "RPBE against r²SCAN+rVV10": {"on_each_member's_sign": {"agree": 3, "disagree": 0}, "on_each_pair's_order": {"agree": 0, "disagree": 3}, "mean_difference": 1.71, "mean_absolute_difference_as_percent_of_the_mean_size": 254.7, "mean_absolute_difference_in_changes_between_members_as_percent_of_their_mean_size": 338.1}}}, {"quantity": "the saddle's energy from the gas, in eV", "methods_and_checks": ["Plane-wave PAW DFT on slabs in the DFT code, with no zero-point terms. A learned potential proposed the structures, r²SCAN+rVV10 converged them, and any other method is a single point on those. This sort of step missed our check against measurements. Against 4 measured apparent activation energies, of silanes with silica's OH and of water with Al–CH₃, with zero-point terms added, r²SCAN+rVV10 was off by 0.27 eV on average (31% of their mean size), and too low in 2. On the same structures the error was 0.26 eV (30%) in HSE06-D3(BJ), 0.28 eV (33%) in rev-vdW-DF2, 0.48 eV (56%) in RPBE. Of 5 differences over 0.3 eV between those cases, r²SCAN+rVV10 had the right sign in 3, and was off by 0.45 eV (55%) on average. One reference was measured in supercritical CO₂, and one is our slope through two measured rates. No barrier of a metal precursor, or on a nitride, was checked. As a rough test of energies, one molecule's ligand exchanges in r²SCAN+rVV10 released this share of a whole cycle's measured heat, which includes the film's condensation: 72% for Al₂O₃. RPBE has no dispersion term, so can put a state that dispersion binds, as it does a large adsorbed molecule, far too high. The methods' agreement is therefore also counted without it."], "members": [{"member": "Hf", "note": "Its own record lists a doubt.", "r²SCAN+rVV10": -0.24, "rev-vdW-DF2": 0.02, "RPBE": 2.65}, {"member": "Sn", "note": "Only a part of the step has a saddle."}, {"member": "Zr", "note": "Its own record lists a doubt.", "r²SCAN+rVV10": -0.53, "rev-vdW-DF2": -0.26, "RPBE": 2.74}], "agreement": {"margin": 0.03, "all methods but RPBE": {"on_each_member's_sign": {"agree": 1, "disagree": 0, "too_close_to_tell": 1}, "on_each_pair's_order": {"agree": 1, "disagree": 0}}, "all methods": {"on_each_member's_sign": {"agree": 0, "disagree": 2}, "on_each_pair's_order": {"agree": 0, "disagree": 1}}, "rev-vdW-DF2 against r²SCAN+rVV10": {"on_each_member's_sign": {"agree": 1, "disagree": 0, "too_close_to_tell": 1}, "on_each_pair's_order": {"agree": 1, "disagree": 0}, "mean_difference": 0.265, "mean_absolute_difference_as_percent_of_the_mean_size": 68.8, "mean_absolute_difference_in_changes_between_members_as_percent_of_their_mean_size": 3.4}, "RPBE against r²SCAN+rVV10": {"on_each_member's_sign": {"agree": 0, "disagree": 2}, "on_each_pair's_order": {"agree": 0, "disagree": 1}, "mean_difference": 3.08, "mean_absolute_difference_as_percent_of_the_mean_size": 800.0, "mean_absolute_difference_in_changes_between_members_as_percent_of_their_mean_size": 131.0}}}, {"quantity": "the adsorption energy, in eV", "methods_and_checks": ["Plane-wave PAW DFT on slabs in the DFT code, with no zero-point terms. A learned potential proposed the structures, r²SCAN+rVV10 converged them, and any other method is a single point on those. This sort of step missed our check against measurements. Against 4 measured apparent activation energies, of silanes with silica's OH and of water with Al–CH₃, with zero-point terms added, r²SCAN+rVV10 was off by 0.27 eV on average (31% of their mean size), and too low in 2. On the same structures the error was 0.26 eV (30%) in HSE06-D3(BJ), 0.28 eV (33%) in rev-vdW-DF2, 0.48 eV (56%) in RPBE. Of 5 differences over 0.3 eV between those cases, r²SCAN+rVV10 had the right sign in 3, and was off by 0.45 eV (55%) on average. One reference was measured in supercritical CO₂, and one is our slope through two measured rates. No barrier of a metal precursor, or on a nitride, was checked. As a rough test of energies, one molecule's ligand exchanges in r²SCAN+rVV10 released this share of a whole cycle's measured heat, which includes the film's condensation: 72% for Al₂O₃. RPBE has no dispersion term, so can put a state that dispersion binds, as it does a large adsorbed molecule, far too high. The methods' agreement is therefore also counted without it."], "members": [{"member": "Hf", "note": "Its own record lists a doubt.", "r²SCAN+rVV10": -0.93, "rev-vdW-DF2": -0.77, "RPBE": 0.79}, {"member": "Sn", "note": "Its own record lists a doubt.", "r²SCAN+rVV10": -0.88, "rev-vdW-DF2": -0.75, "RPBE": 0.68}, {"member": "Zr", "note": "Its own record lists a doubt.", "r²SCAN+rVV10": -0.98, "rev-vdW-DF2": -0.83, "RPBE": 0.8}], "agreement": {"margin": 0.03, "all methods but RPBE": {"on_each_member's_sign": {"agree": 3, "disagree": 0}, "on_each_pair's_order": {"agree": 2, "disagree": 0, "too_close_to_tell": 1}}, "all methods": {"on_each_member's_sign": {"agree": 0, "disagree": 3}, "on_each_pair's_order": {"agree": 0, "disagree": 2, "too_close_to_tell": 1}}, "rev-vdW-DF2 against r²SCAN+rVV10": {"on_each_member's_sign": {"agree": 3, "disagree": 0}, "on_each_pair's_order": {"agree": 2, "disagree": 0, "too_close_to_tell": 1}, "mean_difference": 0.147, "mean_absolute_difference_as_percent_of_the_mean_size": 15.8, "mean_absolute_difference_in_changes_between_members_as_percent_of_their_mean_size": 30.0}, "RPBE against r²SCAN+rVV10": {"on_each_member's_sign": {"agree": 0, "disagree": 3}, "on_each_pair's_order": {"agree": 0, "disagree": 2, "too_close_to_tell": 1}, "mean_difference": 1.69, "mean_absolute_difference_as_percent_of_the_mean_size": 181.4, "mean_absolute_difference_in_changes_between_members_as_percent_of_their_mean_size": 220.0}}}, {"quantity": "the reaction energy, in eV", "methods_and_checks": ["Plane-wave PAW DFT on slabs in the DFT code, with no zero-point terms. A learned potential proposed the structures, r²SCAN+rVV10 converged them, and any other method is a single point on those. This sort of step missed our check against measurements. Against 4 measured apparent activation energies, of silanes with silica's OH and of water with Al–CH₃, with zero-point terms added, r²SCAN+rVV10 was off by 0.27 eV on average (31% of their mean size), and too low in 2. On the same structures the error was 0.26 eV (30%) in HSE06-D3(BJ), 0.28 eV (33%) in rev-vdW-DF2, 0.48 eV (56%) in RPBE. Of 5 differences over 0.3 eV between those cases, r²SCAN+rVV10 had the right sign in 3, and was off by 0.45 eV (55%) on average. One reference was measured in supercritical CO₂, and one is our slope through two measured rates. No barrier of a metal precursor, or on a nitride, was checked. As a rough test of energies, one molecule's ligand exchanges in r²SCAN+rVV10 released this share of a whole cycle's measured heat, which includes the film's condensation: 72% for Al₂O₃. RPBE has no dispersion term, so can put a state that dispersion binds, as it does a large adsorbed molecule, far too high. The methods' agreement is therefore also counted without it."], "members": [{"member": "Hf", "note": "Its own record lists a doubt.", "r²SCAN+rVV10": -1.5, "rev-vdW-DF2": -1.24, "RPBE": 0.61}, {"member": "Sn", "note": "Its own record lists a doubt.", "r²SCAN+rVV10": -1.06, "rev-vdW-DF2": -0.91, "RPBE": 0.52}, {"member": "Zr", "note": "Its own record lists a doubt.", "r²SCAN+rVV10": -1.51, "rev-vdW-DF2": -1.27, "RPBE": 0.58}], "agreement": {"margin": 0.03, "all methods but RPBE": {"on_each_member's_sign": {"agree": 3, "disagree": 0}, "on_each_pair's_order": {"agree": 2, "disagree": 0, "too_close_to_tell": 1}}, "all methods": {"on_each_member's_sign": {"agree": 0, "disagree": 3}, "on_each_pair's_order": {"agree": 0, "disagree": 2, "too_close_to_tell": 1}}, "rev-vdW-DF2 against r²SCAN+rVV10": {"on_each_member's_sign": {"agree": 3, "disagree": 0}, "on_each_pair's_order": {"agree": 2, "disagree": 0, "too_close_to_tell": 1}, "mean_difference": 0.217, "mean_absolute_difference_as_percent_of_the_mean_size": 16.0, "mean_absolute_difference_in_changes_between_members_as_percent_of_their_mean_size": 24.4}, "RPBE against r²SCAN+rVV10": {"on_each_member's_sign": {"agree": 0, "disagree": 3}, "on_each_pair's_order": {"agree": 0, "disagree": 2, "too_close_to_tell": 1}, "mean_difference": 1.93, "mean_absolute_difference_as_percent_of_the_mean_size": 142.0, "mean_absolute_difference_in_changes_between_members_as_percent_of_their_mean_size": 117.8}}}]}